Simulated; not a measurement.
{"formula": "Li3GaSiO5", "space_group": "Pna2_1", "property": "large polarons", "method": {"name": "r²SCAN, by Fröhlich's model and Feynman's solution of it, from the band masses, the Born charges and the vibrations at Γ", "program": "dft", "known_error": "In our tests on six simple semiconductors and halides, the electrons' coupling lay within 20% of the value that follows from measurements in five (listed by Devreese, arXiv:cond-mat/0004497) and was half of it in CuCl (whose measured phonon we took from memory), and holes, edges of d or f bands and compounds of Pb, Bi or Po weren't tested."}, "notes": ["Masses are in electron masses, at the polar phonons' energy from each band edge, and α is the Fröhlich coupling. The model leaves out short-range forces, which can trap a carrier whatever its α.", "Here k is in the reciprocal vectors of the cell that is given.", "The remaining notes are on the crystal's structure and ground state.", "The gap in r²SCAN is typically 20 to 30% too narrow, by our tests."], "structure": {"cell": {"a": 5.376, "b": 15.544, "c": 4.846}, "sites": [["Li", "4a", 0.1647, 0.0053, 0], ["Li", "4a", 0.167, 0.593, 0.0032], ["Li", "4a", 0.1776, 0.1952, 0.0035], ["Ga", "4a", 0.1684, 0.8009, 0.0049], ["Si", "4a", 0.1665, 0.4024, 0.9997], ["O", "4a", 0.119, 0.6015, 0.4017], ["O", "4a", 0.1597, 0.2034, 0.4076], ["O", "4a", 0.1821, 0.3949, 0.3427], ["O", "4a", 0.1838, 0.9859, 0.3994], ["O", "4a", 0.1867, 0.8132, 0.3876]], "relaxed_in": "r²SCAN", "starting_structure": "a calculated one from the Materials Project"}, "values": {"electron_frohlich_coupling": 1.96, "electron_polaron_binding_meV": 173, "electron_polaron_mass_m_e": 0.85, "hole_frohlich_coupling": null, "hole_polaron_binding_meV": null, "hole_polaron_mass_m_e": null, "mean_longitudinal_polar_phonon_meV": 86}, "ground_state": {"method": "r²SCAN", "program": "dft", "energy_above_hull_meV_per_atom": 0, "magnetic_order": "none"}, "notes_on_the_results": {"notes": ["ε∞ is 2.77 and ε₀ is 6.24, and 1/ε∞ − 1/ε₀, as a mean over directions, is 0.201. The longitudinal polar modes that screen most lie between 56 and 130 meV.", "Electrons, at Γ: the conductivity mass is 0.58, and α uses ⟨√m⟩² = 0.58. Summed over the polar modes, α is 1.96, and with a mean phonon of 86 meV the length √(ħ/2mω) is 8.7 Å. The polaron is bound by 173 meV, and its mass is 0.85.", "Holes, at a point near k = (0, 0, 0.47): their bands are flat in some direction, so they have no mass, and the model doesn't apply."]}, "run_times": {"this_property": ["r²SCAN DFPT Γ-point phonons, permittivity and Born charges with their ground state (40 atoms, 24 k-points, further k-points of its own for the field's response): 4.0 min on 16 vCPUs (Intel Xeon).", "r²SCAN single point with band energies, 4 runs (40 atoms, 24 k-points): from 9 s (bands at 14 k-points) to 27 s (bands at 106 k-points) on 16 vCPUs, summing to 74 s.", "r²SCAN single point with band energies (40 atoms, 24 k-points, bands at 1 k-point): 24 s on 4 vCPUs (Intel Xeon).", "Together these used 85 vCPU-minutes."]}}